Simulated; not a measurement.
{"formula": "Mg8Ni2Rh", "space_group": "C2/m", "property": "orbital make-up of the electronic states", "method": {"name": "r²SCAN, with Löwdin's projections of the states", "program": "our DFT code", "known_error": "In our tests on 61 crystals, our DFT code and VASP agreed within 0.05 eV on a centre and 1 point on a share nine times in ten, but another choice of orbitals often changes a share by 10 to 60% of itself, and typically moves a centre by 0.1 eV, or by 0.3 for an early metal's d and 0.7 for a metal's p."}, "notes": ["Our DFT code projects the states on free atoms' orbitals, made orthogonal by Löwdin's method, and our own script averages over energy, so counts and shares are approximate.", "A shell's centre is the mean energy of the middle 80% of its filled states, over all its element's atoms, and its marks are the means around their 10% and 90% points. Its count includes its share of the bonds, so a formally empty shell has one too.", "Energies are from the Fermi level, and states are counted down to −12 eV. A shell may have gaps between its marks, so its centre is a mean and needn't be a level. Weight in a distant band can pull a mark far out, and the centre too.", "Densities of states are of both spins, and are converged to about 5%, except beside narrow peaks and in dips. Those at the Fermi level are averaged over about 0.1 eV, so beside a steep edge they take in its tail."], "caution": "Some of these results are doubtful; see the notes after them.", "values": {"filled_shells": {"Ni 3d": {"electrons_per_atom": 9.2, "centre_eV": -1.54, "lower_mark_eV": -2.3, "upper_mark_eV": -0.9}, "Rh 4d": {"electrons_per_atom": 9.0, "centre_eV": -2.02, "lower_mark_eV": -3.1, "upper_mark_eV": -1.1}}, "states_at_the_fermi_level_per_eV_per_atom": 0.39, "mean_states_per_eV_per_atom_in_ranges_from_the_fermi_level": {"−1.5 to 0 eV": 0.91, "−0.3 to 0 eV": 0.39, "0 to 0.3 eV": 0.39, "0 to 1.5 eV": 0.32}, "shares_at_the_fermi_level_percent": {"Ni 3d": 22, "Rh 4d": 11, "the rest": 67}, "states_at_the_fermi_level_per_eV_per_atom_of_its_element": {"Ni 3d": 0.48, "Rh 4d": 0.47}}, "structure": {"cell": {"a": 13.868, "b": 4.421, "c": 6.781, "beta": 115.25}, "sites": [["Mg", "4i", 0.1161, 0, 0.4507], ["Mg", "4i", 0.1749, 0, 0.9264], ["Mg", "4i", 0.3474, 0, 0.7848], ["Mg", "4i", 0.4595, 0, 0.2628], ["Ni", "4i", 0.2868, 0, 0.3484], ["Rh", "2a", 0, 0, 0]], "relaxed_in": "r²SCAN", "starting_structure": "a calculated one from the Alexandria database"}, "ground_state": {"method": "r²SCAN", "program": "our DFT code", "energy_above_hull_meV_per_atom": 73, "magnetic_order": "none"}, "notes_on_the_results": {"notes": ["Within 1.5 eV of the Fermi level the density of states, per eV and atom and averaged over about 0.1 eV, is highest (3.17) at −1.45 eV. It stays above half of that from −1.78 to −1.27 eV, which reaches beyond those 1.5 eV. Within 1.5 eV of the Fermi level it is lowest (0.26) at the upper end of that range.", "The rest of the states lies in shells that aren't named, such as most elements' outer s, or in no orbital, as between the atoms. At the Fermi level it is so large that the named shells are a poor description. Most metals' empty p shells aren't projected on, so their neighbours' counts and shares take in part of that weight."]}, "run_times": {"this_property": ["Our DFT code, r²SCAN single point with density of states (11 atoms, 486 k-points, 2,816-point k-mesh for the density of states): 45 s on 16 vCPUs (AMD EPYC)."]}}